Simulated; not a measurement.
{"formula": "MgGeO3", "space_group": "Pbca", "property": "point defect", "of": {"defect": "Ge vacancy", "site": ["Ge", "8c", 0.1939, 0.0278, 0.8398]}, "method": {"name": "r²SCAN supercell at one k-point, searched from several starting structures in PBEsol, corrected for its size, and set against HSE06's band edges", "program": "VASP 6.6.1, with our DFT code for the band edges and the permittivity, and pydefect 0.10.1 for the correction", "known_error": "This sort of defect wasn't checked systematically, but donors' levels deeper than 0.1 eV were 0.4 eV from measured ones on average, and anion vacancies' 0.6 eV; formation energies were 0.5 eV off for Schottky and Frenkel pairs, nearly all in halides, and a like calculation of neutral oxygen vacancies was 0.8 eV off."}, "notes": ["Each charge's spin was chosen at a k-point that splits degenerate levels, and in PBEsol unless another came close there, so a higher one may be the true one. Only the nearest neighbours are listed, so longer bonds may be left out.", "The remaining notes are on the crystal's structure and ground state.", "A real form can lie above another if it is made at high pressure or temperature. DFT can also misrank two forms, as r²SCAN puts rutile above anatase, and hcp Co above bcc.", "The gap in r²SCAN is typically 20 to 30% too narrow, by our tests."], "caution": "Some of these results are doubtful; see the notes after them.", "structure": {"cell": {"a": 5.344, "b": 18.852, "c": 8.947}, "sites": [["Mg", "8c", 0.1506, 0.1233, 0.1569], ["Mg", "8c", 0.1583, 0.1222, 0.5115], ["Ge", "8c", 0.0406, 0.7293, 0.6547], ["Ge", "8c", 0.1939, 0.0278, 0.8398], ["O", "8c", 0.0195, 0.6791, 0.1596], ["O", "8c", 0.0335, 0.6871, 0.4853], ["O", "8c", 0.1283, 0.5557, 0.678], ["O", "8c", 0.1616, 0.1931, 0.7085], ["O", "8c", 0.1696, 0.5696, 0.988], ["O", "8c", 0.184, 0.5647, 0.3379]], "relaxed_in": "r²SCAN", "starting_structure": "a calculated one from the Materials Project"}, "values": {"stable_charges": null, "transition_levels": null, "formation_energy_with_fermi_level_at_valence_band_top_eV": null, "formation_energy_with_fermi_level_in_mid_gap_eV": null}, "ground_state": {"method": "r²SCAN", "program": "our DFT code", "energy_above_hull_meV_per_atom": 6, "magnetic_order": "none"}, "notes_on_the_results": {"notes": ["Charges from +2 to −4 were calculated, in a supercell of 160 atoms whose images lie 10.4 Å apart. There, at one mean-value k-point, away from Γ, VASP relaxed 67 defect structures with PBEsol, and then, with r²SCAN, the best at each charge that the defect held. A relaxation stops, often at its first step in the second functional, once it is predicted to gain under 4 meV more in the first or 8 meV in the second, and that gain is counted. One that runs out of steps may have up to 50 meV left. The size correction (after Kumagai and Oba) uses a static permittivity of 7.6 to 8.0 by axis. Of two sites it is on the one that is lowest at a charge of −4, by 0.16 eV in PBEsol. Its other charges were started only there, and on another site its levels may differ.", "The band edges are HSE06's, by our DFT code, 5.0 eV apart. Aligned by the mean electrostatic potential, HSE06's valence-band top lies 0.84 eV below r²SCAN's, and its conduction-band bottom 0.31 eV above r²SCAN's, whose gap is 3.84 eV with the supercell's settings. Unless it is said below, a deep level stays put while those edges move, so its depth changes by that edge's shift.", "The defect's levels aren't settled, since at a charge of 0, −1 and −4 a run didn't finish or didn't settle.", "The study goes on without counting those runs of the defect, so none of the numbers below is settled. As the Fermi level rises through the gap, the defect's charge goes from +2 to +1, then 0, then −1, then −2, then −3, then −4. (+2/+1) lies 0.99 eV above the valence-band top and 4.00 eV below the conduction-band bottom. (+1/0) lies 1.54 eV above the valence-band top and 3.45 eV below the conduction-band bottom. (0/−1) lies 2.77 eV above the valence-band top and 2.23 eV below the conduction-band bottom. (−1/−2) lies 3.47 eV above the valence-band top and 1.53 eV below the conduction-band bottom. (−2/−3) lies 3.86 eV above the valence-band top and 1.14 eV below the conduction-band bottom. (−3/−4) lies 4.42 eV above the valence-band top and 0.57 eV below the conduction-band bottom.", "At a charge of −4, one O atom nearby moves 1.2 Å away from the site, and then has 1 Ge at 1.92 Å and 2 Mg at 2.03 to 2.12 Å. At a charge of −3, with one unpaired electron and 82% of the atoms' spin on one O, one O atom nearby moves 1.1 Å away from the site, and then has 1 Ge at 1.88 Å and 2 Mg at 2.02 to 2.10 Å. At a charge of −2, with two unpaired electrons and 87% of the atoms' spin on two O, its 4 nearest O (at first 1.71 to 1.81 Å away) move about 0.15 Å outwards. At a charge of −1, with one unpaired electron and 68% of the atoms' spin on one O, one O atom nearby moves 1.7 Å, into the empty site, and then has 1 O at 1.39 Å. At a charge of 0, one O atom nearby moves 1.7 Å, into the empty site, and then has 2 O at 1.44 to 1.49 Å.", "Formation energy, not settled: 5.96 eV with the Fermi level in mid-gap (3.42 eV at the valence-band top and 0.49 eV at the conduction-band bottom), under the conditions of growth that favour the defect most, with a chemical potential, counted from the element at 0 K, of −3.28 eV for Ge, in equilibrium with O₂ gas at 1000 K and 1 bar and solid Mg₂GeO₄ from the Materials Project. Under the conditions that favour it least, it costs 3.28 eV more.", "At a charge of −1 the defect can capture a hole from the valence-band top, which frees 2.77 eV. Its luminescence isn't settled, since its levels aren't, so these numbers are only for information. The atoms then move, by 4.2 amu^½ Å in mass-weighted distance, and give 1.57 eV to phonons, so the emission peaks at 1.20 eV. Of that relaxation, 0.24 eV is the correction for the cell's size, mostly for the ions' polarisation beyond it. The motion and its forces are only those within the cell. By the forces that set off that motion, the phonons' mean energy is 46 meV, and so the Huang–Rhys factor is 34. That makes the band 0.63 eV wide at half its height in the cold, and 0.75 eV at 300 K. The two states' parabolas cross 0.23 eV up, which is the classical barrier to capture without light. Any error in HSE06's gap passes into these energies.", "At a charge of +2, 0, −1, −2 and −4 at least one starting structure didn't settle, or rearranged the whole cell, and is left out. At a charge of −2 or above, the vacancy's holes can bond the anions around it in many ways. So further starting structures brought those anions together, or moved one towards the empty site. The most promising new structures, if any, were also relaxed in r²SCAN, and count where it finds them clearly lower. A still lower one isn't ruled out.", "The remaining notes are on the crystal's structure and ground state.", "The crystal lies 6 meV per atom above another structure of this formula, a measured one (COD 9000963) in space group C2/c."]}, "run_times": {"this_property": ["Our DFT code, r²SCAN single point (80 atoms, 12 k-points): 13 s on 16 vCPUs (AMD EPYC).", "Our DFT code, HSE06 single point (80 atoms, 8 k-points): 3.9 min on 32 vCPUs (AMD EPYC).", "Our DFT code, r²SCAN single point with band energies (80 atoms, 24 k-points, bands at 4 k-points): 32 s on 16 vCPUs (AMD EPYC).", "Our DFT code, r²SCAN DFPT Γ-point phonons, permittivity and Born charges with their ground state (80 atoms, 12 k-points, further k-points of its own for the field's response): 18 min on 16 vCPUs (Intel Xeon).", "pydefect, finite-size charge corrections, 51 runs: 2 to 4 s each on 4 vCPUs, summing to 2.4 min.", "Its runs, timed or not, include those on the perfect crystal, and any on an element, but not those behind its hull of competing phases."]}}